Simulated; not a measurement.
{"formula": "BaLaMgSbO6", "space_group": "F-43m", "property": "Seebeck coefficient against doping and temperature", "of": {"carriers": "holes"}, "method": {"name": "Boltzmann equation at a constant relaxation time, on r²SCAN's bands with spin–orbit coupling", "program": "The DFT code and BoltzTraP2 26.3.1", "known_error": "In our only tests with gaps over 1 eV in r²SCAN, on three oxides and TiCoSb, whose gaps reach 2.2 eV, it fell short of all 14 measured coefficients, typically by a third."}, "notes": ["BoltzTraP2 interpolated the bands from 58 k-points that symmetry leaves distinct, and misses further points near the edges by about 1 meV.", "Each mass is that of one parabolic band with as many holes and the same conductivity or Seebeck coefficient.", "While one sign of carrier conducts, the coefficient depends on how the relaxation time changes with energy, and not on its length. The second set of values has scattering in proportion to the density of states, which in doped crystals missed measurements by more, nearly always falling short, and sometimes had the wrong sign.", "Doping only moves the Fermi level in the static crystal's bands, which is crude at 10²¹ per cm³. Phonon drag and polarons are left out, and whether the crystal can be so doped or so heated isn't calculated.", "The remaining notes are on the crystal's structure and ground state.", "The gap in r²SCAN is typically 20 to 30% too narrow, by our tests."], "caution": "Some of these results are doubtful; see the notes after them.", "values": {"net_doping_per_cm3": [1e+18, 1e+19, 1e+20, 1e+21], "seebeck_coefficient_microvolt_per_K": {"300 K": [737, 538, 342, 154], "600 K": [806, 608, 410, 214], "900 K": [848, 649, 451, 254]}, "seebeck_coefficient_with_scattering_by_density_of_states_microvolt_per_K": {"300 K": [675, 478, 286, 127], "600 K": [768, 570, 372, 181], "900 K": [811, 613, 415, 219]}, "conductivity_over_relaxation_time_1e18_per_ohm_m_s": {"300 K": [0.015, 0.15, 1.5, 14], "600 K": [0.013, 0.13, 1.3, 12], "900 K": [0.011, 0.11, 1.1, 10]}, "fermi_level_below_the_valence_band_top_eV": {"300 K": [-0.15, -0.09, -0.03, 0.05], "600 K": [-0.36, -0.24, -0.12, 0.01], "900 K": [-0.6, -0.42, -0.24, -0.05]}, "conductivity_mass_in_electron_masses": {"300 K": [1.9, 1.9, 1.9, 2.0], "600 K": [2.2, 2.2, 2.2, 2.3], "900 K": [2.6, 2.6, 2.6, 2.7]}, "seebeck_mass_in_electron_masses": {"300 K": [6.6, 6.6, 6.6, 6.4], "600 K": [5.6, 5.6, 5.6, 5.4], "900 K": [5.2, 5.2, 5.2, 5.1]}, "highest_power_factor_over_relaxation_time_1e10_W_per_m_K2_s": {"300 K": 34, "600 K": 56, "900 K": 67}, "doping_at_that_power_factor_per_cm3": {"300 K": 9e+20, "600 K": 1e+21, "900 K": 1e+21}, "seebeck_coefficient_at_that_power_factor_microvolt_per_K": {"300 K": 160, "600 K": 214, "900 K": 254}, "gap_of_these_bands_eV": 3.85}, "structure": {"cell": {"a": 8.038}, "sites": [["Ba", "4a", 0, 0, 0], ["La", "4b", 0.5, 0.5, 0.5], ["Mg", "4c", 0.25, 0.25, 0.25], ["Sb", "4d", 0.75, 0.75, 0.75], ["O", "24g", 0.5048, 0.25, 0.25]], "relaxed_in": "r²SCAN", "starting_structure": "a calculated one from the Alexandria database"}, "ground_state": {"method": "r²SCAN", "program": "dft", "energy_above_hull_meV_per_atom": 50, "magnetic_order": "none"}, "notes_on_the_results": {"notes": ["The bands have a gap of 3.85 eV, against a gap of 3.94 eV without spin–orbit coupling. r²SCAN puts empty f bands too low and filled ones too high, so these results would be unreliable if the narrow f bands of La lay near a band edge, which this calculation doesn't tell.", "Within 0.3 eV of their top, the valence bands have maxima at Γ (one valley, shared by 2 bands) and at Γ (one valley, 0.02 eV lower).", "The highest power factor is sought among the dopings of 10¹⁷ to 10²¹ per cm³ that give the coefficient the carriers' own sign, and leave the Fermi level within 0.5 eV of the gap. At 600 and 900 K it is still rising at one of those limits.", "The remaining notes are on the crystal's structure and ground state.", "The crystal lies 50 meV per atom above another structure of this formula, one from our own calculations in space group P2_1/m."]}, "run_times": {"this_property": ["r²SCAN+SOC single point with band energies (10 atoms, 4×4×4 k-mesh, bands at 20 k-points): 30 s on 4 vCPUs (Intel Xeon).", "r²SCAN+SOC single point with band energies (10 atoms, 4×4×4 k-mesh, bands at 78 k-points): 36 s on 16 vCPUs (Intel Xeon).", "BoltzTraP2, band interpolation and Boltzmann transport (10 atoms, 36 bands, 58 irreducible k-points): 14 s on 4 vCPUs (AMD EPYC).", "BoltzTraP2, band interpolation and search for valleys (10 atoms, 36 bands, 58 irreducible k-points): 6 s on 4 vCPUs (AMD EPYC).", "Together these used 13 vCPU-minutes."]}}